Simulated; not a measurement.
{"formula": "KFeBP2O8(OH)", "space_group": "P2_1/c", "property": "band gap", "method": {"name": "HSE06, without phonons or spin–orbit coupling", "program": "dft", "known_error": "In our tests on 44 magnetic insulators of 3d metals, HSE06 missed the measured gap, mostly an edge of absorption, by 0.7 eV on average, and was usually too wide."}, "notes": ["Excitations within a partly filled d shell can absorb light far below this gap.", "Coordinates of k are in the reciprocal axes of the conventional cell.", "The remaining notes are on the crystal's structure and ground state.", "r²SCAN+U can choose the wrong magnetic order, or give one to a crystal that really has none."], "structure": {"cell": {"a": 9.44, "b": 8.121, "c": 9.654, "beta": 101.47}, "sites": [["K", "4e", 0.1936, 0.083, 0.0804], ["Fe", "4e", 0.2097, 0.6566, 0.9346], ["H", "4e", 0.3962, 0.0899, 0.4995], ["B", "4e", 0.33, 0.0734, 0.6904], ["P", "4e", 0.0771, 0.5536, 0.2116], ["P", "4e", 0.4223, 0.7477, 0.7199], ["O", "4e", 0.0749, 0.5149, 0.8056], ["O", "4e", 0.0972, 0.6645, 0.0894], ["O", "4e", 0.1116, 0.6409, 0.3556], ["O", "4e", 0.1852, 0.0959, 0.7205], ["O", "4e", 0.3108, 0.0607, 0.5347], ["O", "4e", 0.3478, 0.6296, 0.8043], ["O", "4e", 0.3725, 0.7224, 0.5621], ["O", "4e", 0.4026, 0.571, 0.2633], ["O", "4e", 0.4105, 0.2228, 0.7392]], "relaxed_in": "r²SCAN+U (U = 2.5 eV on Fe)", "starting_structure": "a calculated one from the Materials Project"}, "values": {"band_gap_eV": 4.19, "gap_type": "direct", "valence_top_at": "zone-boundary point k = (0, 0.5, 0)", "conduction_bottom_at": "zone-boundary point k = (0, 0.5, 0)", "least_direct_gap_eV": 4.19, "sizes_of_the_largest_moments_within_atomic_spheres_μB": {"Fe": 4.09}}, "ground_state": {"method": "r²SCAN+U", "program": "dft", "energy_above_hull_meV_per_atom": 0, "band_gap_eV": 3.06, "magnetic_order": "antiferromagnetic"}, "notes_on_the_results": {"notes": ["The conduction bands are as low at the zone-boundary point k = (0, 0, 0.5), to within 0.01 eV."]}, "run_times": {"this_property": ["HSE06 single point with band energies (60 atoms, 8 k-points, bands at 4 k-points, spin-polarised): 59 s on 32 vCPUs (AMD EPYC)."]}}